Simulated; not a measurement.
{"formula": "Na2HgGaF8", "space_group": "Cmmm", "property": "altermagnetism and spin splitting", "method": {"name": "r²SCAN", "program": "dft", "known_error": "Its classing of a given order agreed with a second analysis for all 137 antiferromagnets in our tests, so it is as sure as the calculated order and structure."}, "notes": ["In the calculated order, spins are opposed in half of the Hg–Hg pairs at 4.95 Å and in all at 6.68 Å. The real crystal's pattern can be another.", "The values leave out spin–orbit coupling.", "The remaining notes are on the crystal's structure and ground state.", "r²SCAN can choose the wrong magnetic order, or give one to a crystal that really has none."], "structure": {"cell": {"a": 6.845, "b": 7.147, "c": 6.677}, "sites": [["Na", "4k", 0, 0, 0.2692], ["Hg", "2b", 0.5, 0, 0], ["Ga", "2c", 0.5, 0, 0.5], ["F", "4g", 0.2054, 0, 0], ["F", "4h", 0.232, 0, 0.5], ["F", "8n", 0, 0.3189, 0.2828]], "relaxed_in": "r²SCAN", "starting_structure": "a calculated one from the Alexandria database"}, "values": {"is_altermagnet": false, "largest_spin_moment_within_a_sphere_μB": 0.31}, "ground_state": {"method": "r²SCAN", "program": "dft", "energy_above_hull_meV_per_atom": 37, "magnetic_order": "antiferromagnetic"}, "notes_on_the_results": {"notes": ["It isn't an altermagnet, since a translation takes one spin's atoms to the other's, which makes the two spins' bands the same at every k-point. None of the orders that were searched is one.", "The remaining notes are on the crystal's structure and ground state.", "At its size, the gap in r²SCAN is typically 20 to 40% too narrow, by our tests, and can be under half the real one."]}}